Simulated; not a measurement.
{"reaction": "[SiF₅(OH)]²⁻ + HF ⇌ [SiF₆]²⁻ + H₂O", "what": "Exchange of hydroxide, oxide or water for HF, to give Si(IV) with 6 × fluoride, at a net charge of −2", "ligand": {"name": "fluoride", "as_a_neutral_molecule": "HF", "SMILES_without_its_movable_protons,_and_with_its_donors_numbered": "[F-:1]"}, "about": "An equilibrium in water at 25 °C and infinite dilution, of the sort that decides what wet etches, cleans and polishes dissolve and keep in solution. A complex here has one central atom, and is given in its lowest form found, with whatever number of bound waters that has. Ions and ligands are crossed to fill series, so many of these species would really precipitate, polymerise or react further, or form too slowly to be seen, and none of that is considered.", "series": ["Exchange of hydroxide, oxide or water for HF, to give M(IV) with 6 × fluoride, at a net charge of −2", "Exchange of hydroxide, oxide or water for L, with a charge of 0, to give Si(IV) with 6 × L, at a net charge of −2", "Exchange of hydroxide, oxide or water for HF, to give Si(IV) with n × fluoride, at a net charge of −2", "Exchange of hydroxide, oxide or water for HF, to give Si(IV) with 6 × fluoride, at a net charge of q"], "method": {"solvent": "There are two models of the water, both inside a continuum. The fuller one gives each solute 12 explicit outer waters, beyond any that are bound to its centre. The other has no outer waters. The continuum has no hydrogen bonds, and hydrates small or highly charged ions too weakly, so without outer waters a reaction that neutralises charge is often too favourable by many powers of ten.", "structures": "The learned potential OrbMol-v2, with a cheap continuum and corrections from DFT, searched the number of bound waters, the donors, the protons' places, the shape and the conformation. The lowest forms were then relaxed in B3LYP-D4 by PySCF, in C-PCM water with SMD's radii, with def2-SVP on H to F, def2-TZVP on heavier atoms (less the main groups' f functions), and diffuse functions on N, chalcogens and halogens. They were ranked by their free energy in ωB97M-V, the main method, less 8 kJ/mol for each bound water, which is our estimate of its gain from outer waters. The lowest was given outer waters, as were any close second and any likely form with one or two more bound waters, which may last only among outer ones. The lowest of those was then taken, by that method and the potential's vibrations, or by DFT's own where those were in doubt. It's used in every method. The model with no outer waters uses the form from which that cluster was begun, which needn't be its own lowest. Except under its clusters, a species is described below as it is with no outer waters.", "outer_waters": "The learned potential searched about 250 arrangements of the outer waters on that form, and B3LYP-D4 relaxed the whole of the likeliest cluster in which the solute keeps its protons and ligands. Its vibrations are from one-sided differences of DFT's forces, less the potential's estimate of their anharmonic error. A solute X has the chemical potential of X(H₂O)₁₂, less that of (H₂O)₁₂ at a twelfth of the liquid's concentration. One minimum so stands for the liquid's many arrangements. Bound waters may come off as it relaxes, which leaves more than 12 outer ones, and those further ones are subtracted at water's own chemical potential. The solute's conformation isn't searched again among the waters, so it may keep an inner hydrogen bond that they would really open. A free ligand, or an ion with only water's ligands, usually has the mean of two or three independent searches. Any CCSD(T) value with outer waters is ωB97M-V's, plus what CCSD(T) changes in the reaction without them, in which each proton is for this counted as H₃O⁺ less H₂O. There is none if a species has another form among the waters.", "free_energies": "All methods share the terms for nuclear motion: a rigid rotor with B3LYP-D4's unscaled harmonic vibrations, from differences of its forces, with Grimme's free-rotor entropy for modes under about 100 cm⁻¹. Small imaginary wavenumbers, which waters' nearly free turns often give, count as real. The terms include the spin's multiplicity and the symmetry number, which for a complex and its clusters is that of its donors on the nearest ideal polyhedron, halved if it's chiral and its ligand isn't. A linear complex has the whole molecule's, if that is larger. Other forms, conformers and orbital degeneracy aren't counted. Solutes are at 1 mol/L, and water is the pure liquid.", "energies": "Final energies are single points by PySCF, in the def2-TZVPD basis with density fitting, in SMD's continuum of water at 25 °C, with SMD18's radii for Br and I and at least 2 Å for each metal. Elements past Kr have def2's scalar-relativistic core potentials, and there is no other relativity, no spin–orbit coupling and no counterpoise correction. The second continuum is C-PCM, with 1.2 times the van der Waals radii (1.32 Å for H, and at least 2.4 Å for metals) and no surface tensions. The values in a vacuum are on the same structures. There most ions with two or more negative charges don't bind their last electrons, which only the basis holds in. CCSD(T) is a composite estimate of its basis limit in a vacuum, with ωB97M-V's solvation energy added: Hartree–Fock in quadruple zeta, MP2's correlation extrapolated from triple and quadruple zeta (both by PySCF), and Psi4's DLPNO-CCSD(T) less its local MP2 in triple zeta, with its normal cut-offs, but for a tight one on pairs and looser ones on triples. The bases are jun-cc-pV(n+d)Z for H, B to F and Al to Cl, cc-pwCVnZ for the d block, and aug-cc-pwCVnZ less its highest diffuse shell for the heavier p block, with core potentials from Cu on. The d block's outer cores and the heavier p block's d shells are correlated, and other cores are frozen. On 14 small reactions of ours, the local approximation was 0.014 eV (0.6% of their mean size) from canonical CCSD(T) on average, and at most 0.04 eV (3%), and bound every complex a little too weakly.", "water": "With outer waters, a water molecule's chemical potential is the step from (H₂O)₁₂ to (H₂O)₁₃, by the means of about 16 searches of each. Without them, it's that of one molecule in the continuum, at 55.34 mol/L.", "properties": "Charges, spins and Wiberg's bond orders are of ωB97M-V's orbitals in SMD, in intrinsic atomic orbitals that are built on the free atoms' Hartree–Fock orbitals. The frontier levels are that calculation's too, where the lowest empty one is often a diffuse state, and the dipole is about the centre of mass.", "tests": "Of 464 species that were searched again with twice the starts, 13 came out over 14 kJ/mol lower with outer waters, which is 2.5 powers of ten in a constant, and 13 as much higher. The largest fall was 25 kJ/mol. Of 925 searches of outer waters on ions that had several, 1 ended over 25 kJ/mol above their middle one, or the lower of two. Such a stray is left out, but wouldn't be noticed in a complex with a ligand, which nearly always has only one. In 189 reactions with no outer waters, ωB97M-V/def2-QZVPPD was 2.9 kJ/mol from the main method on average (4.2% of their free energies' mean size). In 189 reactions with no outer waters, ωB97M-V by Psi4 was 0.9 kJ/mol from the main method on average (1.3% of their free energies' mean size).", "runs": "The runs below include those on rival forms, whose warnings needn't apply to the forms that are used."}, "results": [{"model": "with 12 outer waters", "equation": "[SiF₅(OH)]²⁻ + HF ⇌ [SiF₆]²⁻ + H₂O", "known_error": "We found too few measured constants of this sort to check it. As a rough guide, this is the check of our binding constants. Against 553 binding constants that were measured, or follow from measured constants, ωB97M-V's values with 12 outer waters were 2.5 powers of ten off on average (50% of their mean size), with a mean error of +1.8.", "scatter": "Independent searches of one solute's outer waters scatter by about 6 kJ/mol, which here is a standard deviation of about 1.5 in the value.", "log₁₀ K of exchange": {"ωB97M-V": 4.7, "PBE0-D3(BJ)": 5.2, "r²SCAN-D4": 3.6, "CCSD(T)": 4.9}, "agreement": "The 4 methods agree in sign, and span 1.6, or 34% of ωB97M-V's value. They share the structures and the model of the water, whose errors aren't in that spread."}, {"model": "with no outer waters", "equation": "[SiF₅(OH)]²⁻ + HF ⇌ [SiF₆]²⁻ + H₂O", "known_error": "We found too few measured constants of this sort to check it. As a rough guide, this is the check of our binding constants. Against 553 binding constants that were measured, or follow from measured constants, ωB97M-V's values with no outer waters were 9.3 powers of ten off on average (185% of their mean size), with a mean error of +9.3.", "log₁₀ K of exchange": {"ωB97M-V": 11.2, "PBE0-D3(BJ)": 11.2, "r²SCAN-D4": 11.6, "LC-ωPBE-D3(BJ)": 11.2, "CCSD(T)": 11.4}, "agreement": "The 5 methods agree in sign, and span 0.4, or 4% of ωB97M-V's value. They share the structures and the model of the water, whose errors aren't in that spread.", "in_another_continuum": {"ωB97M-V in C-PCM": 11.7}}], "free_energy's_parts_kJ_per_mol": {"ωB97M-V energy in a vacuum": -85.2, "ωB97M-V SMD solvation": 6.5, "B3LYP-D4 nuclear motion, with spin and symmetry": 15.1, "total with no outer waters": -63.7, "ωB97M-V change to the model with outer waters": 37.1, "total with 12 outer waters": -26.6}, "species": [{"species": "[SiF₅(OH)]²⁻", "spin": "singlet", "coordination_number": 6, "shape": "octahedral", "opposite_each_other": ["F and F", "F and F", "F and OH"], "bonds_to_the_centre": [{"donor": "F", "B3LYP-D4_lengths_Å": [1.714, 1.727, 1.728, 1.728, 1.729], "ωB97M-V_bond_orders": [0.48, 0.49, 0.48, 0.48, 0.48]}, {"donor": "OH", "B3LYP-D4_lengths_Å": [1.756], "ωB97M-V_bond_orders": [0.58]}], "ωB97M-V_charges_e": {"Si": 1.98, "F, on average": -0.67, "OH": -0.61}, "most_positive_proton": {"on": "O", "ωB97M-V_charge_e": 0.376, "B3LYP-D4_bond_length_Å": 0.965}, "ωB97M-V_levels_eV": {"highest filled": -10.024, "lowest empty": 1.037}, "ωB97M-V_dipole_D": 1.94, "ωB97M-V_SMD_solvation_energy_kJ_per_mol": -900.7, "CCSD_T1_diagnostic": 0.0124, "B3LYP-D4_zero_point_energy_kJ_per_mol": 69.5, "symmetry_number": 4, "searched": {"relaxations by the learned potential": 352, "constitutions ranked by DFT": 2, "forms that DFT began to relax": 4}, "its_clusters_with_outer_waters": [{"hydrogen_bonds_given_to_the_outer_waters": 1, "hydrogen_bonds_taken_from_them": 8, "ωB97M-V_charge_on_them_e": -0.4, "B3LYP-D4_bonds_to_the_centre_Å": {"F": [1.695, 1.711, 1.724, 1.729, 1.751], "OH": [1.738]}, "ωB97M-V_chemical_potential_less_that_with_no_outer_waters_kJ_per_mol": -30.2}]}, {"species": "HF", "spin": "singlet", "most_positive_proton": {"on": "F", "ωB97M-V_charge_e": 0.511, "B3LYP-D4_bond_length_Å": 0.936}, "ωB97M-V_most_negative_donor's_charge_e": -0.51, "ωB97M-V_levels_eV": {"highest filled": -14.327, "lowest empty": 2.126}, "ωB97M-V_dipole_D": 2.17, "ωB97M-V_SMD_solvation_energy_kJ_per_mol": -17.9, "CCSD_T1_diagnostic": 0.01, "B3LYP-D4_zero_point_energy_kJ_per_mol": 23.4, "symmetry_number": 1, "searched": {"relaxations by the learned potential": 88, "constitutions ranked by DFT": 1, "forms that DFT began to relax": 1}, "its_clusters_with_outer_waters": [{"hydrogen_bonds_given_to_the_outer_waters": 1, "hydrogen_bonds_taken_from_them": 2, "ωB97M-V_charge_on_them_e": 0.17, "ωB97M-V_chemical_potential_less_that_with_no_outer_waters_kJ_per_mol": -12.1}, {"hydrogen_bonds_given_to_the_outer_waters": 1, "hydrogen_bonds_taken_from_them": 1, "ωB97M-V_charge_on_them_e": 0.16, "ωB97M-V_chemical_potential_less_that_with_no_outer_waters_kJ_per_mol": -9.1}, {"hydrogen_bonds_given_to_the_outer_waters": 1, "hydrogen_bonds_taken_from_them": 2, "ωB97M-V_charge_on_them_e": 0.17, "ωB97M-V_chemical_potential_less_that_with_no_outer_waters_kJ_per_mol": -8.6}]}, {"species": "[SiF₆]²⁻", "spin": "singlet", "coordination_number": 6, "shape": "octahedral", "bonds_to_the_centre": [{"donor": "F", "B3LYP-D4_lengths_Å": [1.713, 1.713, 1.713, 1.714, 1.714, 1.714], "ωB97M-V_bond_orders": [0.49, 0.49, 0.49, 0.49, 0.49, 0.49]}], "ωB97M-V_charges_e": {"Si": 2.02, "F, on average": -0.67}, "ωB97M-V_levels_eV": {"highest filled": -11.339, "lowest empty": 1.099}, "ωB97M-V_dipole_D": 0.0, "ωB97M-V_SMD_solvation_energy_kJ_per_mol": -881.3, "CCSD_T1_diagnostic": 0.0119, "B3LYP-D4_zero_point_energy_kJ_per_mol": 40.5, "B3LYP-D4_symmetric_stretch_of_the_bonds_to_the_centre_cm⁻¹": 615, "symmetry_number": 24, "searched": {"relaxations by the learned potential": 352, "constitutions ranked by DFT": 2, "forms that DFT began to relax": 2}, "B3LYP-D4_harmonic_wavenumbers_cm⁻¹": "248 250 252 379 382 384 440 442 450 452 454 615 670 674 676", "B3LYP-D4_atoms_Å": "Si 0.000 0.000 0.000; F 0.329 -1.117 1.257; F -0.329 1.117 -1.257; F -1.310 -0.973 -0.522; F -1.055 0.862 1.041; F 1.309 0.973 0.522; F 1.054 -0.862 -1.041", "its_clusters_with_outer_waters": [{"hydrogen_bonds_given_to_the_outer_waters": 0, "hydrogen_bonds_taken_from_them": 6, "ωB97M-V_charge_on_them_e": -0.31, "B3LYP-D4_bonds_to_the_centre_Å": {"F": [1.704, 1.707, 1.708, 1.71, 1.711, 1.712]}, "ωB97M-V_chemical_potential_less_that_with_no_outer_waters_kJ_per_mol": -12.1}], "the_first_cluster's_B3LYP-D4_atoms_Å": "Si 0.000 0.000 0.000; F -0.330 -1.210 1.160; F 0.327 1.213 -1.155; F -1.557 -0.201 -0.662; F -0.601 1.186 1.075; F 1.566 0.206 0.659; F 0.608 -1.193 -1.065; O -3.960 2.719 -0.503; H -3.726 2.300 0.362; H -4.406 2.014 -1.021; O -4.956 0.692 -2.188; H -4.272 0.849 -2.898; H -5.817 0.725 -2.630; O -4.520 -0.853 1.938; H -4.406 -1.093 0.981; H -5.473 -0.723 2.055; O -1.183 -0.842 -4.246; H -0.325 -0.372 -4.405; H -1.340 -1.358 -5.050; O -3.178 1.580 1.881; H -2.256 1.365 1.630; H -3.642 0.711 1.944; O 2.727 -0.630 -2.694; H 3.175 0.038 -2.127; H 1.981 -0.929 -2.132; O -1.688 2.876 -2.077; H -2.442 2.842 -1.439; H -0.998 2.292 -1.702; O -2.969 1.244 -3.915; H -2.464 1.852 -3.320; H -2.366 0.475 -4.053; O 3.638 1.210 -0.796; H 4.457 0.964 -0.340; H 2.917 0.903 -0.204; O 1.150 0.553 -4.567; H 1.794 0.153 -3.925; H 1.559 0.444 -5.438; O 1.566 -2.203 2.866; H 1.111 -2.928 3.320; H 0.895 -1.838 2.251; O -3.982 -1.410 -0.674; H -4.434 -0.730 -1.226; H -3.054 -1.096 -0.653"}], "run_times": ["a search by a learned potential (OrbMol-v2, with a cheap continuum), with single points by B3LYP-D4 in C-PCM water in PySCF, 4 runs (2 to 8 atoms): 18 to 90 s each on 8 vCPUs (AMD EPYC, Intel Xeon).", "relaxation of the likeliest forms by B3LYP-D4 in C-PCM water, in PySCF, 4 runs (2 to 8 atoms): 16 to 116 s each on 4 vCPUs (AMD EPYC).", "a search by a learned potential (OrbMol-v2, with a cheap continuum), with single points and forces by B3LYP-D4 in C-PCM water in PySCF, 2 runs (7 to 8 atoms): 39 to 48 s each on 8 vCPUs (Intel Xeon).", "vibrations by B3LYP-D4 in C-PCM water, in PySCF, 4 runs (2 to 8 atoms): 5 to 100 s each on 4 vCPUs (AMD EPYC).", "def2-TZVPD single points in PySCF, in four functionals in SMD water, and in ωB97M-V also in C-PCM and a vacuum, 6 runs (2 to 8 atoms): 9 to 145 s each on 4 vCPUs (AMD EPYC, Intel Xeon).", "a search of outer waters by a learned potential (OrbMol-v2, with a cheap continuum), 5 runs (38 to 44 atoms): 374 to 929 s each on 32 vCPUs (AMD EPYC, Intel Xeon).", "relaxation with outer waters by B3LYP-D4 in C-PCM water, in PySCF, 5 runs (38 to 44 atoms): 313 to 766 s each on 16 vCPUs (AMD EPYC, Intel Xeon).", "vibrations with outer waters by B3LYP-D4 in C-PCM water, in PySCF, 5 runs (38 to 44 atoms): 856 to 1,493 s each on 32 vCPUs (AMD EPYC).", "def2-TZVPD single points in PySCF, in three functionals in SMD water, 2 runs (43 to 44 atoms): 716 to 771 s each on 16 vCPUs (AMD EPYC, Intel Xeon).", "def2-TZVPD single points in PySCF, in three functionals in SMD water, 3 runs (38 atoms): 551 to 857 s each on 8 vCPUs (AMD EPYC, Intel Xeon)."]}